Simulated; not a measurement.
{"title": "Hydrogen abstraction by a radical, on α-cristobalite SiO₂(101) with 4.9 single silanols per nm²: first SiMe₂(NMe₂)₂ binds at O–H and loses NMe₂ as HNMe₂; and in this step the radical NH₂ takes a hydrogen from the grafted group's Me", "sort": "hydrogen abstraction by a radical", "process": "Steps of this sort occur in a plasma's half-cycle of atomic layer deposition. These molecules and this surface are one of many combinations that were calculated for comparison, and need not be a working process.", "equation": "O–SiMe₂(NMe₂)* + NH₂ → O–SiMe(NMe₂)(CH₂)* + NH₃", "notation": "A star marks what is bound to the surface. The atoms before a grafted atom count the surface's hydrogens that its ligands have taken, and it may be bonded to more. Me is methyl and NMe₂ is dimethylamido.", "surface": "α-cristobalite SiO₂(101) with 4.9 single silanols per nm², carrying the product of O–H* + SiMe₂(NMe₂)₂ → O–SiMe₂(NMe₂)* + HNMe₂. Its Si atom is bonded to one O of the face's own", "molecules": ["SiMe₂(NMe₂)₂, bis(dimethylamino)dimethylsilane", "NH₂, amino radical"], "series": [{"series": "on α-cristobalite SiO₂(101) with 4.9 single silanols per nm²: first a precursor of Si binds at O–H and loses NMe₂ as HNMe₂; and in this step the radical NH₂ takes a hydrogen from the grafted group's Me", "what_changes": "the rest of the precursor", "here": "SiMe₂(NMe₂)₂"}, {"series": "on α-cristobalite SiO₂(101) with 4.9 single silanols per nm²: first SiMe₂(NMe₂)₂ binds at O–H and loses NMe₂ as HNMe₂; and in this step the radical NH₂ takes a hydrogen from the grafted group's L", "what_changes": "which ligand L reacts", "here": "Me"}, {"series": "on α-cristobalite SiO₂(101) with 4.9 single silanols per nm²: first SiMe₂(NMe₂)₂ binds at O–H and loses NMe₂ as HNMe₂; and in this step the radical R takes a hydrogen from the grafted group's Me", "what_changes": "the radical R", "here": "NH₂"}], "method": {"slab": "The slab was cut from the bulk crystal, with two sheets of tetrahedra. Its lowest layers are held at the bulk's places, and their cut bonds are capped with H. Its top was annealed with the learned potential PET-MAD-S 1.6, and r²SCAN+rVV10 then chose among several forms. The cell has r²SCAN+rVV10's own lattice constants. For this record DFT relaxed all but the 40 held atoms of the slab's 129 (Si₃₃C₄H₂₇NO₆₄), in a periodic cell of 12.86 by 12.86 Å at 99° (1.63 nm²) that is 27.5 Å high.", "dft": "Plane-wave PAW DFT in our DFT code, with a cutoff of 540 eV (around which the plane waves fade out), the Γ point alone, Gaussian smearing of 0.01 eV and a dipole correction. Each gas is one molecule in a box, at the same cutoff. Structures were converged on r²SCAN+rVV10's own forces, to 0.03 eV/Å unless a doubt says otherwise, by our optimiser, in which a learned potential only chooses the next point. Each energy is then a single point with a search for lower electronic states, magnetic ones included. The values in HSE06-D3(BJ), rev-vdW-DF2, RPBE and ωB97M-V are such single points on r²SCAN+rVV10's structures, and not those methods' own minima or saddles. RPBE has no dispersion term, so can put a state that dispersion binds, as it does a large adsorbed molecule, far too high.", "search": "The radical was set down by rule at the 2 most open sites, and the path was sought in DFT from there, with no wider search. Each saddle has a negative curvature in DFT, and was followed down on both sides. Another path, or another reaction altogether, may exist.", "clusters": "A value “on a cluster” is the slab's in ωB97M-V, plus the named method's less ωB97M-V's on CH8NSi, which is cut from each structure around the reacting atoms, with H on its 3 cut bonds. A gas is its own cluster. Those runs are our DFT code's, all-electron and scalar-relativistic, with the functionals in x2c-TZVPPall with added diffuse functions, and with no counterpoise correction. CCSD(T) is on restricted Hartree–Fock orbitals, with a frozen core and frozen natural orbitals, in x2c-TZVPPall, and MP2 adds the step to x2c-QZVPPall with diffuse functions, without extrapolating. Whatever the cluster leaves out, such as most of a molecule's binding by dispersion, stays the hybrid's. As a test of the cut, the change from r²SCAN+rVV10 to ωB97M-V in the barrier differs by 0.00 eV between cluster and slab, or 0% of that value.", "zero_point_terms": "They are harmonic, from the vibrations of 8 atoms at and around the reacting bonds, with all the others held. Each is for r²SCAN+rVV10's own states, and needn't suit a method whose value is between others."}, "known_errors": ["This sort of step hasn't been checked against measurements. Where 17 of our saddles' energies from the gas were set against experiments, mostly for small molecules on silicon and metals, r²SCAN+rVV10 was off by 0.38 eV on average (70% of their mean size), and too low in 16. On the same structures the error was 0.30 eV (55%) in rev-vdW-DF2, 0.28 eV (51%) in RPBE.", "On our structures, mostly of non-metals, VASP's single points repeated 133 of r²SCAN+rVV10's barriers to 0.008 eV on average (1% of their mean size), and 159 reaction energies to 0.012 eV (1%). A finer k-mesh moved such values by under 0.01 eV on average (under 1%), and by 0.17 eV at most.", "Energies are electronic ones, extrapolated to no smearing, with no zero-point, thermal or entropy terms and no spin–orbit coupling. They hold for this slab and coverage, and the slab's size wasn't varied for this case."], "doubts": ["Some of these results are doubtful; see the notes after them."], "reacting_bonds": {"site_and_mechanism": "from a CH₃ bonded to one Si", "bonds_to_form": ["N130–H114"], "bonds_to_break": ["C113–H114"]}, "outcome": "One saddle was found on the path.", "values": [{"quantity": "barrier", "definition": "The energy of the saddle less that of the path's start.", "eV": {"r²SCAN+rVV10": 0.36, "CCSD(T) on a cluster": 0.62, "HSE06-D3(BJ)": 0.44, "RPBE": 0.29, "ωB97M-V": 0.6}, "zero_point_term_to_add_eV": {"r²SCAN+rVV10": -0.08}}, {"quantity": "saddle's energy from the gas", "definition": "The energy of the saddle less that of the reactants apart. It's negative where the saddle lies below the gas's level.", "eV": {"CCSD(T) on a cluster": 0.41, "rev-vdW-DF2": 0.02, "RPBE": 0.26, "ωB97M-V": 0.39}, "zero_point_term_to_add_eV": {"r²SCAN+rVV10": -0.02}}, {"quantity": "reverse barrier", "definition": "The energy of the saddle less that of the path's end.", "eV": {"r²SCAN+rVV10": 0.57, "CCSD(T) on a cluster": 0.81, "HSE06-D3(BJ)": 0.64, "rev-vdW-DF2": 0.47, "RPBE": 0.56, "ωB97M-V": 0.79}, "agreement": "The slab's 4 methods with dispersion span 0.32 eV, or 56% of r²SCAN+rVV10's value.", "zero_point_term_to_add_eV": {"r²SCAN+rVV10": -0.11}}, {"quantity": "adsorption energy", "definition": "The energy of the path's start less that of the reactants apart. It's negative where the gas binds, before it reacts. That state is only where the aimed path led, and no other place was searched.", "eV": {"CCSD(T) on a cluster": -0.21, "rev-vdW-DF2": -0.2, "RPBE": -0.03, "ωB97M-V": -0.21}, "zero_point_term_to_add_eV": {"r²SCAN+rVV10": 0.06}}, {"quantity": "reaction energy", "definition": "The energy of the products apart less that of the reactants apart. It's negative where the step releases energy. The surface after was relaxed from this path's end, and may not be in its lowest form.", "eV": {"r²SCAN+rVV10": -0.29, "CCSD(T) on a cluster": -0.27, "HSE06-D3(BJ)": -0.28, "rev-vdW-DF2": -0.32, "RPBE": -0.31, "ωB97M-V": -0.27}, "agreement": "The slab's 4 methods with dispersion agree on the sign, and span 0.05 eV, or 17% of r²SCAN+rVV10's value. RPBE, without dispersion, has the same sign as r²SCAN+rVV10.", "zero_point_term_to_add_eV": {"r²SCAN+rVV10": 0.05}}, {"quantity": "reaction energy before anything leaves", "definition": "The energy of the path's end less that of the reactants apart.", "eV": {"r²SCAN+rVV10": -0.42, "CCSD(T) on a cluster": -0.39, "HSE06-D3(BJ)": -0.42, "rev-vdW-DF2": -0.45, "RPBE": -0.29, "ωB97M-V": -0.4}, "agreement": "The slab's 4 methods with dispersion agree on the sign, and span 0.05 eV, or 12% of r²SCAN+rVV10's value. RPBE, without dispersion, has the same sign as r²SCAN+rVV10.", "zero_point_term_to_add_eV": {"r²SCAN+rVV10": 0.09}}, {"quantity": "desorption energy of what leaves", "definition": "The energy of the products apart less that of the path's end. It includes the surface's relaxation afterwards, and no barrier to it was searched for.", "eV": {"r²SCAN+rVV10": 0.14, "CCSD(T) on a cluster": 0.13, "HSE06-D3(BJ)": 0.13, "rev-vdW-DF2": 0.12, "RPBE": -0.01, "ωB97M-V": 0.13}, "agreement": "The slab's 4 methods with dispersion agree on the sign, and span 0.02 eV, or 14% of r²SCAN+rVV10's value.", "zero_point_term_to_add_eV": {"r²SCAN+rVV10": -0.04}}], "rate_constants": {"about": "log₁₀ of rates in s⁻¹ over one saddle at one site, by harmonic transition-state theory. Each takes its method's energies, and r²SCAN+rVV10's quantum vibrations of the atoms that the zero-point terms cover, with those under 50 cm⁻¹ raised to that. The spread is that of the methods with dispersion. It isn't the whole error, since tunnelling, other paths, anharmonic motion and the other atoms' entropy are left out. None is given where a barrier is too low for the theory, or from a molecule that the method binds by under 3kT. They haven't been checked against measurements, and aren't rates of growth or etching.", "tables": [{"of": "From the gas over the saddle. It's for a free site and an ideal gas at 1 Torr, and holds while adsorbed molecules mostly desorb again. None is given where they would mostly fill the site.", "rates": [{"celsius": 100, "log10_per_second": {"r²SCAN+rVV10": 1.6, "CCSD(T) on a cluster": -2.0, "HSE06-D3(BJ)": 0.6, "rev-vdW-DF2": 3.4, "RPBE": 0.0, "ωB97M-V": -1.7}, "spread_in_decades": 5.4}, {"celsius": 200, "log10_per_second": {"r²SCAN+rVV10": 2.0, "CCSD(T) on a cluster": -0.9, "HSE06-D3(BJ)": 1.2, "rev-vdW-DF2": 3.4, "RPBE": 0.7, "ωB97M-V": -0.6}, "spread_in_decades": 4.3}, {"celsius": 300, "log10_per_second": {"r²SCAN+rVV10": 2.3, "CCSD(T) on a cluster": -0.1, "HSE06-D3(BJ)": 1.6, "rev-vdW-DF2": 3.4, "RPBE": 1.2, "ωB97M-V": 0.1}, "spread_in_decades": 3.5}, {"celsius": 400, "log10_per_second": {"r²SCAN+rVV10": 2.5, "CCSD(T) on a cluster": 0.5, "HSE06-D3(BJ)": 1.9, "rev-vdW-DF2": 3.4, "RPBE": 1.6, "ωB97M-V": 0.6}, "spread_in_decades": 2.9}]}, {"of": "From the path's start over the saddle. The molecule can desorb instead, so this doesn't rank gases by how readily they react.", "rates": [{"celsius": 100, "log10_per_second": {"r²SCAN+rVV10": 8.4, "CCSD(T) on a cluster": 4.9, "HSE06-D3(BJ)": 7.3, "rev-vdW-DF2": 10.3, "RPBE": null, "ωB97M-V": 5.2}, "spread_in_decades": 5.4}, {"celsius": 200, "log10_per_second": {"r²SCAN+rVV10": 9.1, "CCSD(T) on a cluster": 6.4, "HSE06-D3(BJ)": 8.3, "rev-vdW-DF2": 10.7, "RPBE": null, "ωB97M-V": 6.6}, "spread_in_decades": 4.3}, {"celsius": 300, "log10_per_second": {"r²SCAN+rVV10": 9.6, "CCSD(T) on a cluster": null, "HSE06-D3(BJ)": 9.0, "rev-vdW-DF2": null, "RPBE": null, "ωB97M-V": 7.6}}]}]}, "notes": ["A separate search over sites and conformers found no product of this equation alone that lies more than 0.05 eV below this path's."], "states": {"about": "All of these are r²SCAN+rVV10's, unless a key names another method. An atom's number is its place in the cell, and a bonded neighbour is any atom within about 1.3 times the sum of the covalent radii, which at a saddle can be a mere contact. Energies count from the surface before the step, with any arriving gas far away. An imaginary wavenumber is from DFT's curvature along a direction that the optimiser's model gave, so its size is a lower limit. Stiff vibrations are the harmonic ones above 1300 cm⁻¹, of the atoms around the reacting bonds alone. Atoms' moments are Hirshfeld's. A slab's gap and edges are those of the whole thin slab at its k-points, surface states and underside included, so they aren't the material's own. Where a molecule has no bound empty level, its LUMO is a state of its box. The dipole is the whole cell's, and is positive where its positive end is on top.", "in_order": [{"state": "the surface before the step", "is": "a minimum", "lengths_Å": {"C113–H114": 1.09}, "stiff_vibrations_per_cm": [1452, 1454, 3022, 3098, 3108], "bonded_neighbours_Å": {"C113": "H114 1.09, H116 1.09, H115 1.09, Si112 1.85", "H114": "C113 1.09"}, "bader_charges_e": {"C113": -0.79, "H114": 0.01}, "gap_eV": {"r²SCAN+rVV10": 5.12, "HSE06-D3(BJ)": 5.95}, "band_edges_from_the_vacuum_eV": {"r²SCAN+rVV10": {"highest_filled": -6.12, "lowest_empty": -1.0}, "HSE06-D3(BJ)": {"highest_filled": -6.81, "lowest_empty": -0.86}}, "dipole_e_Å": 0.48}, {"state": "the arriving gas", "is": "a molecule of NH₂", "stiff_vibrations_per_cm": [1533, 3361, 3453], "bonded_neighbours_Å": {"N130": "H131 1.03, H132 1.03"}, "bader_charges_e": {"N130": -0.67}, "moments_muB": {"molecule": 1.0, "N130": 0.9}, "homo_lumo_gap_eV": {"r²SCAN+rVV10": 3.94, "HSE06-D3(BJ)": 5.17}}, {"state": "the path's start", "is": "a minimum", "lengths_Å": {"N130–H114": 2.68, "C113–H114": 1.09}, "stiff_vibrations_per_cm": [1446, 1451, 1544, 3025, 3096, 3106, 3351, 3445], "bonded_neighbours_Å": {"C113": "H114 1.09, H116 1.09, H115 1.09, Si112 1.85", "H114": "C113 1.09", "N130": "H131 1.03, H132 1.03"}, "bader_charges_e": {"C113": -0.79, "H114": 0.03, "N130": -0.72, "sum over the atoms from the gas": -0.01}, "moments_muB": {"cell": 1.0, "N130": 0.88}, "gap_eV": {"r²SCAN+rVV10": 2.8, "HSE06-D3(BJ)": 3.89}, "dipole_e_Å": 0.27}, {"state": "the saddle", "is": "a saddle", "lengths_Å": {"N130–H114": 1.32, "C113–H114": 1.28}, "angles_deg": {"C113–H114–N130": 169}, "imaginary_wavenumber_per_cm": 1342, "stiff_vibrations_per_cm": [1396, 1414, 1554, 3070, 3140, 3394, 3484], "bonded_neighbours_Å": {"C113": "H116 1.09, H115 1.09, H114 1.28, Si112 1.85", "H114": "C113 1.28, N130 1.32", "N130": "H131 1.02, H132 1.02, H114 1.32"}, "bader_charges_e": {"C113": -0.9, "H114": 0.26, "N130": -0.86}, "moments_muB": {"cell": 1.0, "N130": 0.52, "C113": 0.31}, "gap_eV": {"r²SCAN+rVV10": 2.28, "HSE06-D3(BJ)": 3.26}, "dipole_e_Å": 0.38}, {"state": "the path's end", "is": "a minimum", "energy_eV": -0.42, "lengths_Å": {"N130–H114": 1.02, "C113–H114": 2.58}, "stiff_vibrations_per_cm": [1397, 1666, 1669, 3107, 3195, 3444, 3558, 3584], "bonded_neighbours_Å": {"C113": "H116 1.09, H115 1.09, Si112 1.84", "H114": "N130 1.02", "N130": "H131 1.01, H132 1.01, H114 1.02"}, "bader_charges_e": {"C113": -0.85, "H114": 0.35, "N130": -1.06}, "moments_muB": {"cell": 1.0, "C113": 0.71}, "gap_eV": {"r²SCAN+rVV10": 2.89, "HSE06-D3(BJ)": 3.8}, "dipole_e_Å": 0.53}, {"state": "the surface after the step", "is": "a minimum", "stiff_vibrations_per_cm": [1398, 3115, 3204], "bonded_neighbours_Å": {"C113": "H115 1.09, H116 1.09, Si112 1.83"}, "bader_charges_e": {"C113": -0.84}, "moments_muB": {"cell": 1.0, "C113": 0.73}, "gap_eV": {"r²SCAN+rVV10": 3.04, "HSE06-D3(BJ)": 3.89}, "band_edges_from_the_vacuum_eV": {"r²SCAN+rVV10": {"highest_filled": -6.08, "lowest_empty": -3.04}, "HSE06-D3(BJ)": {"highest_filled": -6.66, "lowest_empty": -2.78}}, "dipole_e_Å": 0.47}, {"state": "the leaving gas", "is": "a molecule of NH₃", "lengths_Å": {"N130–H114": 1.01}, "stiff_vibrations_per_cm": [1668, 1670, 3475, 3592, 3593], "bonded_neighbours_Å": {"H114": "N130 1.01", "N130": "H131 1.01, H132 1.01, H114 1.01"}, "bader_charges_e": {"H114": 0.35, "N130": -1.05}, "homo_lumo_gap_eV": {"r²SCAN+rVV10": 6.23, "HSE06-D3(BJ)": 6.76}}]}, "structures": {"about": "Positions in Å of the reacting groups and the atoms that hold them, with the vacuum along +z. The slab is periodic in its plane, so two bonded atoms may be printed a cell apart. The minima and saddles are r²SCAN+rVV10's.", "the path's start": "Si112 4.33 11.86 15.71; C113 4.12 13.68 15.97; H114 3.81 13.93 16.98; H115 5.08 14.18 15.78; H116 3.39 14.10 15.27; N130 1.43 15.14 17.19; H131 1.80 16.08 17.39; H132 1.23 15.17 16.18", "the saddle": "Si112 4.31 11.97 15.69; C113 4.05 13.79 15.85; H114 3.83 13.92 17.11; H115 4.94 14.38 15.65; H116 3.18 14.23 15.36; N130 3.63 14.30 18.35; H131 4.48 14.85 18.51; H132 2.92 15.02 18.20", "the path's end": "Si112 4.30 11.96 15.69; C113 4.01 13.77 15.81; H114 3.66 13.78 18.36; H115 4.82 14.46 16.07; H116 3.10 14.27 15.49; N130 3.65 13.35 19.28; H131 4.42 13.77 19.79; H132 2.80 13.68 19.74"}, "notes_on_the_results": {"doubts": ["The radical takes a hydrogen bond from a surface OH neither at the path's start nor at its top saddle. "]}, "run_times": ["search for the lowest product with the learned potential PET-MAD and D3(BJ), 2 runs (132 to 139 atoms): 317 to 748 s each on 16 vCPUs (Intel Xeon).", "first guesses at the step's saddles with the learned potential PET-MAD and D3(BJ) (139 atoms): 473 s on 16 vCPUs (AMD EPYC).", "relaxations with a learned potential, and not DFT (129 atoms): 60 s on one shared H100.", "checks of the proposed structures with the learned potential PET-MAD and D3(BJ) (139 atoms): 62 s on 8 vCPUs (AMD EPYC).", "r²SCAN+rVV10 relaxation in our DFT code, with the learned potential PET-MAD choosing the steps, 11 runs (112 to 129 atoms): 32 to 389 s each on 16 vCPUs (AMD EPYC, Intel Xeon).", "r²SCAN+rVV10 single point in our DFT code, with a search for lower electronic states, 14 runs (112 to 132 atoms): 43 to 181 s each on 16 vCPUs (AMD EPYC, Intel Xeon).", "r²SCAN+rVV10 relaxation of a molecule in our DFT code, with the learned potential PET-MAD choosing the steps, 3 runs (3 to 27 atoms): 19 to 38 s each on 8 vCPUs (AMD EPYC).", "r²SCAN+rVV10 single point of a molecule in our DFT code, with a search for lower electronic states, 3 runs (3 to 27 atoms): 21 to 40 s each on 8 vCPUs (AMD EPYC, Intel Xeon).", "r²SCAN+rVV10 search for saddles and their ends in our DFT code, with the learned potential PET-MAD choosing the steps (132 atoms): 1,160 s on 16 vCPUs (AMD EPYC).", "rev-vdW-DF2 single point of a molecule in our DFT code, with a search for lower electronic states, 2 runs (3 to 4 atoms): 17 to 25 s each on 8 vCPUs (AMD EPYC, Intel Xeon).", "RPBE single point of a molecule in our DFT code, with a search for lower electronic states, 2 runs (3 to 4 atoms): 7 to 17 s each on 8 vCPUs (AMD EPYC).", "HSE06-D3(BJ) single point of a molecule in our DFT code, with a search for lower electronic states, 2 runs (3 to 4 atoms): 19 to 24 s each on 8 vCPUs (AMD EPYC, Intel Xeon).", "ωB97M-V single point of a molecule in our DFT code, with a search for lower electronic states, 2 runs (3 to 4 atoms): 35 to 43 s each on 8 vCPUs (AMD EPYC).", "rev-vdW-DF2 single point in our DFT code, with a search for lower electronic states (129 atoms): 66 s on 16 vCPUs (AMD EPYC).", "RPBE single point in our DFT code, with a search for lower electronic states (129 atoms): 40 s on 16 vCPUs (AMD EPYC).", "HSE06-D3(BJ) single point in our DFT code, with a search for lower electronic states (129 atoms): 14 s on one H200.", "ωB97M-V single point in our DFT code, with a search for lower electronic states (129 atoms): 25 s on one H200.", "rev-vdW-DF2 single points on 4 structures in our DFT code, with a search for lower electronic states (132 atoms): 225 s on 16 vCPUs (AMD EPYC).", "RPBE single points on 4 structures in our DFT code, with a search for lower electronic states (132 atoms): 160 s on 16 vCPUs (AMD EPYC).", "HSE06-D3(BJ) single points on 4 structures in our DFT code, with a search for lower electronic states (132 atoms): 54 s on one H200.", "ωB97M-V single points on 4 structures in our DFT code, with a search for lower electronic states (132 atoms): 97 s on one H200.", "r²SCAN+rVV10 force constants by finite differences in our DFT code, 5 runs (128 to 132 atoms): 383 to 3,064 s each on 16 vCPUs (AMD EPYC, Intel Xeon).", "r²SCAN+rVV10 force constants by finite differences in our DFT code, 2 runs (3 to 4 atoms): 57 to 85 s each on 8 vCPUs (AMD EPYC).", "single points of a molecule or a capped cluster in HSE06-D3(BJ), ωB97M-V, r²SCAN+rVV10, in a triple-zeta basis, in our DFT code, 7 runs (3 to 11 atoms): 6 to 21 s each on 8 vCPUs (AMD EPYC, Intel Xeon).", "CCSD(T) of a molecule or a capped cluster in a triple-zeta basis, with MP2 in a quadruple-zeta one, in our DFT code, 7 runs (3 to 11 atoms): 6 to 92 s each on 8 vCPUs (AMD EPYC, Intel Xeon)."]}